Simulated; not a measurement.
{"formula": "Ag2HgI4", "space_group": "I-4", "property": "quasiparticle band gap", "method": {"name": "G₀W₀ from r²SCAN with the DFT code's correction for the incomplete basis, without phonons or spin–orbit coupling, but for the values that name the coupling", "program": "The DFT code, with the basis correction from", "known_error": "In our tests on 29 compounds of Ag, G₀W₀ from r²SCAN with the basis correction and the self-energy's diagonal alone missed 16 measured band gaps by 0.2 eV on average (by 7% in the median) and by 0.4 at worst, and was too wide in 4 and too narrow in 12. It lay from 0.27 eV below to 0.70 eV above the 13 measured optical gaps, which excitons can lower, and differed from them by 9% in the median. Spin–orbit coupling was included in those tests."}, "notes": ["For the gap with spin–orbit coupling, each band edge is moved as the coupling moves it in r²SCAN.", "Excitons absorb light below this gap: in our calculations on halides by 0.1 eV in a network with a narrow gap, as in PbI₂, and by 0.5 to 2.3 eV where the gap is wide or the complexes are separate, as in NaCl, LiF and Cs₂TiBr₆."], "values": {"band_gap_eV": 2.76, "gap_type": "direct", "valence_top_at": "Γ", "conduction_bottom_at": "Γ", "least_direct_gap_eV": 2.76, "numerical_error_eV": 0.25, "quasiparticle_weight_at_valence_top": 0.77, "quasiparticle_weight_at_conduction_bottom": 0.8, "gap_between_the_same_states_in_r²SCAN_eV": 1.58, "gap_between_the_same_states_with_bare_exchange_eV": 8.0, "band_gap_with_spin_orbit_eV": 2.52, "least_direct_gap_with_spin_orbit_eV": 2.52}, "measured": ["Measured on Ag2HgI4 (I-4): band gap 2.45 eV (nanostructure, diffuse reflectance)."], "structure": {"cell": {"a": 6.344, "c": 12.636}, "sites": [["Ag", "2a", 0, 0, 0], ["Ag", "2c", 0, 0.5, 0.25], ["Hg", "2b", 0, 0, 0.5], ["I", "8g", 0.23, 0.2703, 0.635]], "relaxed_in": "r²SCAN+rVV10", "starting_structure": "a measured one from the Crystallography Open Database"}, "ground_state": {"method": "r²SCAN+rVV10", "program": "dft", "energy_above_hull_meV_per_atom": 5, "band_gap_eV": 1.54, "band_gap_with_spin_orbit_eV": 1.3, "magnetic_order": "none"}, "notes_on_the_results": {"notes": ["G₀W₀ starts from r²SCAN without rVV10, whose gap on this structure is 1.58 eV.", "On 32 k-points, with the screening and the empty bands cut off at 100 eV, G₀W₀'s gap is an unconverged 2.48 eV between the final edge states. Extrapolating the mesh, from 16 and 32 points, changes that by +0.05 eV. The DFT code's own correction for the incomplete basis, taken from two further runs on that finer mesh, one without it and one with it and with the program's own choice of bands and screening cutoff, changes it by +0.23 eV. The numerical error is about ±0.25 eV, mostly from the basis. The basis's share of that error isn't measured for this crystal, but is taken as 40% of the correction, and at least 0.25 eV.", "The compact d levels of Ag converge very slowly with the basis in GW, so where they form a band edge, the gap rests on the DFT code's correction for that basis, and may be off by a few tenths of an eV.", "As is usual, this G₀W₀ takes only the self-energy's diagonal, and linearises the quasiparticle equation. The weights Z are from the runs without the basis correction.", "The DFT code gives the quasiparticle levels and their correction for the basis, and our own scripts extrapolate them in k-points and interpolate them onto a denser mesh of k-points."]}, "run_times": {"this_property": ["G₀W₀@r²SCAN quasiparticle energies with their ground state (7 atoms, 16 k-points, 640 bands, 100 eV screening cutoff): 71 s on 4 vCPUs (Intel Xeon).", "G₀W₀@r²SCAN quasiparticle energies with their ground state (7 atoms, 32 k-points, 640 bands, 100 eV screening cutoff): 16 s on 16 vCPUs (AMD EPYC).", "r²SCAN+rVV10 single point with band energies (7 atoms, 36 k-points, bands at 5 k-points): 16 s on 4 vCPUs (Intel Xeon).", "G₀W₀@r²SCAN quasiparticle energies without the basis correction, with their ground state (7 atoms, 32 k-points, 640 bands, 100 eV screening cutoff): 2.5 min on 4 vCPUs (Intel Xeon).", "G₀W₀@r²SCAN quasiparticle energies with the basis correction, with their ground state (7 atoms, 32 k-points, 387 bands, 100 eV screening cutoff): 1.8 min on 4 vCPUs (Intel Xeon).", "r²SCAN single point, 2 runs (7 atoms): 9 s (36 k-points) and 15 s (144 k-points) on 4 vCPUs (AMD EPYC).", "r²SCAN single point with band energies, 2 runs (7 atoms, 36 k-points): 9 s (bands at 3 k-points) and 19 s (bands at 49 k-points) on 4 vCPUs (AMD EPYC).", "r²SCAN+SOC single point with band energies (7 atoms, 36 k-points, with a search for the band edges over many further k-points): 15 s on 16 vCPUs (Intel Xeon).", "Together these used 35 vCPU-minutes."]}}